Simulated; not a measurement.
{"material": "amorphous Zr₂Al₂O₇", "defect": "In in place of Al", "method": "These results are calculated by density functional theory, in the hybrid HSE06 unless a key names another functional. The film is modelled by 6 periodic cells, with no surface, which were chosen from 8 for a low energy and a wide gap. First the learned potential PET-MAD-S 1.6 quenched them from the melt at about 60 K/ps, with springs to keep hot anions from pairing. r²SCAN then aged each by keeping whichever of over 100 local disturbances lowered it, and r²SCAN+rVV10 relaxed it to zero stress. Plain r²SCAN then relaxed its atoms once more. Each site is a random Al atom of a cell. The film only relaxes about the defect, and isn't melted or annealed with it, so an impurity that was there during growth may be bonded otherwise. Our plane-wave PAW DFT code relaxed each charge at fixed volume and spin, first in r²SCAN (500 eV) from distorted starts and from the neighbouring charges' structures, and then in HSE06 (450 eV) from the best of those, at Γ. Spin–orbit coupling and zero-point motion are left out. Charged cells have Kumagai and Oba's correction, and vertical levels that of Gake et al., both in our own code, with the film's dielectric constants from perturbation theory in r²SCAN, at Γ in one to three of its cells.", "known_error": "In our tests, mostly on vacancies, H and main-group guests in oxides and nitrides, a site's thermodynamic level in HSE06 moved by 0.05 eV in VASP at the same structures (root mean square), by 0.2 in a cell four times as large, and by 0.2 with 60% more starts, which moved a mean of six sites by 0.1. Most hardly moved, and a few by 1 eV or more. Those starts moved HSE06's vertical levels by 0.4 eV, and formation energies in both HSE06 and r²SCAN by 0.2, apart from two sites in Si₃N₄. Where we compared them, HSE06's gaps of such cells lay from about 1.5 eV under measured ones (SiO₂ and AlN) to about 1 over (Nb₂O₅), so whether a level near an edge is in a real film's gap isn't settled.", "check_against_measurements": "In HSE06, eleven vertical levels in amorphous oxides were 0.9 eV from measured absorption, photoemission and detrapping energies (root mean square), which misses our bar of 0.6, though an absorption also has the attraction that these leave out. The error in a change was 1.2 eV, against 2.1 for predicting none. HSE06's thermodynamic levels in two silicate glasses failed against redox potentials in melts: under 80% of pairs were in order, and changes were worse than predicting none. A melt compensates each charge and these cells don't, and the errors follow the defect's charge, by about 1 eV for each unit.", "definitions": "A level is the Fermi level at which two relaxed charges are equal in energy, whatever barrier lies between them. A vertical level keeps the atoms of its first charge, and has no attraction between electron and hole. Each method's edges are its own highest filled and lowest empty levels of the same cell with nothing added. They can be tail states, and they and the film's own traps can lie on the miscoordinated atoms that a fast quench leaves. U is the level at which a charge gains an electron less that at which it loses one. It is given only at sites where every carrier is on or beside the defect, and the spin on the In changes in both steps with no bond between anions made or broken, so its mean needn't be the difference of the mean levels. A carrier counts as spread if under about half of it lies in a sphere of 15 atoms' volume. So small a cell can't hold a shallow, hydrogen-like state. A state with no unpaired electron is spin-restricted. Each method has its own state of each charge, which is the lowest that it found, except that one with a spread carrier has to be 0.7 eV lower to count, and one with a carrier trapped elsewhere 0.5 eV. Charges that weren't tried can be lower, as the film itself can trap further carriers. A bond is any contact within 0.45 Å of the covalent radii's sum that no third atom bridges at over 80°. Formation energies have the Fermi level at the method's own valence edge, and exchange atoms with tetragonal In and fcc Al. They leave out what the glass itself gained, where undoing the defect shows a gain. If the In held all the change, its formal valence would be the charge plus 3. An atom's spin or share is that in its Voronoi cell.", "charges_tried": ["+1", "0", "−1", "−2"], "site": "3 of 6", "place_angstrom": [-0.12, 9.54, 8.45], "bonds_of_the_Al_that_was_there_in_r2scan": "O at 1.70, O at 1.76, O at 1.77, O at 1.83 Å", "the_host_cells_atoms_by_number_of_bonds_in_r2scan": {"Al": {"4": 6, "5": 11, "6": 3}, "O": {"2": 1, "3": 41, "4": 27, "5": 1}, "Zr": {"6": 5, "7": 9, "8": 6}}, "structure_before_relaxing_made_from_the_r2scan_host": {"lattice_angstrom": [[10.714, -0.112, -0.117], [-0.111, 10.955, 0.181], [-0.117, 0.184, 10.579]], "positions_angstrom": {"Al1": [8.22, 5.97, 4.53], "Al2": [1.67, 11.92, 8.99], "Al3": [3.03, 5.37, 9.95], "Al4": [2.36, 6.04, 5.57], "Al5": [3.88, 1.42, 3.73], "Al6": [2.24, 8.37, 7.06], "Al7": [3.09, 9.42, 4.25], "Al8": [5.32, 5.04, 1.35], "Al9": [0.44, 10.5, 5.94], "Al10": [8.19, 6.18, 1.5], "Al11": [6.21, 10.92, 4.42], "Al12": [10.07, 7.25, 6.2], "Al13": [9.05, 4.87, 7.51], "Al14": [2.43, 8.72, 9.98], "Al15": [0.48, 9.7, 2.77], "Al16": [6.4, 0.67, 9.99], "Al17": [9.58, 0.92, 4.0], "Al18": [8.04, 8.99, 10.18], "Al19": [10.27, 1.46, 7.39], "O20": [3.46, 7.43, 6.14], "O21": [1.35, 4.75, 6.34], "O22": [5.18, 2.95, 7.46], "O23": [4.55, 4.38, 10.53], "O24": [7.58, 3.0, 1.59], "O25": [10.49, 10.19, 4.18], "O26": [0.03, 1.33, 9.42], "O27": [7.52, 8.66, 8.51], "O28": [3.18, 10.85, 3.2], "O29": [9.52, 5.05, 0.88], "O30": [9.71, 9.64, 9.77], "O31": [1.08, 7.31, 6.11], "O32": [3.54, 7.08, 9.63], "O33": [7.69, 10.77, 10.78], "O34": [8.66, 0.64, 7.5], "O35": [5.28, 4.23, 2.88], "O36": [8.04, 10.95, 4.48], "O37": [4.25, 8.09, 3.63], "O38": [9.62, 4.55, 9.16], "O39": [3.62, 9.01, 1.01], "O40": [9.45, 2.41, 0.06], "O41": [1.24, 5.3, 9.75], "O42": [9.86, 9.13, 6.68], "O43": [9.32, 5.28, 5.77], "O44": [4.66, 10.03, 5.07], "O45": [3.22, 2.28, 2.34], "O46": [9.79, 1.19, 2.27], "O47": [10.56, 1.17, 5.52], "O48": [6.85, 3.41, 5.56], "O49": [5.54, 9.14, 7.09], "O50": [0.85, 3.25, 1.36], "O51": [8.86, 7.26, 0.18], "O52": [2.43, 5.87, 3.78], "O53": [8.99, 2.66, 4.07], "O54": [9.31, 3.02, 7.04], "O55": [4.94, 0.8, 0.14], "O56": [1.74, 8.62, 3.27], "O57": [7.41, 7.53, 2.46], "O58": [2.77, 5.2, 1.28], "O59": [2.07, 10.51, 10.01], "O60": [8.18, 5.06, 3.06], "O61": [6.55, 6.13, 5.12], "O62": [6.73, 2.38, 9.48], "O63": [6.9, 5.35, 0.56], "O64": [1.14, 8.31, 8.6], "O65": [1.11, 2.54, 7.71], "O66": [3.78, 1.5, 5.49], "O67": [9.22, 7.45, 4.58], "O68": [6.28, -2.27, 10.36], "O69": [6.42, 0.61, 5.99], "O70": [7.17, 8.8, 5.33], "O71": [0.19, 4.42, 3.54], "O72": [3.35, 1.3, 7.99], "O73": [9.58, 9.36, 1.94], "O74": [1.88, 2.93, 4.71], "O75": [3.47, 9.21, 8.28], "O76": [1.38, 7.54, 0.54], "O77": [9.65, 6.64, 7.86], "O78": [4.77, 6.65, 1.66], "O79": [1.06, -0.05, 1.41], "O80": [2.39, 2.13, 10.19], "O81": [5.61, 6.62, 7.51], "O82": [6.43, 9.87, 2.97], "O83": [0.66, 10.96, 7.73], "O84": [7.36, 4.45, 8.02], "O85": [3.86, 4.81, 5.86], "O86": [3.2, 4.16, 8.53], "O87": [5.94, 11.2, 8.5], "O88": [2.13, 9.81, 5.86], "O89": [5.67, 1.46, 3.52], "Zr90": [3.04, 0.32, 0.98], "Zr91": [10.71, 3.5, 5.26], "Zr92": [9.77, 0.45, 11.0], "Zr93": [5.72, 4.83, 6.61], "Zr94": [4.5, 0.0, 6.83], "Zr95": [7.2, 2.18, 7.24], "Zr96": [2.76, 7.1, 2.16], "Zr97": [7.54, 9.91, 7.02], "Zr98": [5.23, 8.06, 8.8], "Zr99": [9.63, 3.32, 2.13], "Zr100": [2.14, 3.94, 2.8], "Zr101": [8.36, 9.04, 3.54], "Zr102": [10.45, 6.58, 9.86], "Zr103": [5.53, 8.5, 1.83], "Zr104": [5.37, 7.84, 5.46], "Zr105": [7.83, 4.01, 10.19], "Zr106": [4.36, 2.7, 9.4], "Zr107": [0.49, 3.38, 9.95], "Zr108": [6.79, 3.18, 3.46], "Zr109": [2.87, 3.12, 6.61], "In110": [-0.12, 9.54, 8.45]}}, "gap_in_hse06_ev": 5.06, "gap_in_r2scan_ev": 3.94, "levels": [{"charges": "+1/0", "above_valence_edge_in_hse06_ev": 1.08, "below_conduction_edge_in_hse06_ev": 3.98, "above_valence_edge_in_r2scan_ev": 0.35, "notes_on_hse06": ["Here a carrier lies mainly on the film's atoms beyond the defect's first neighbours at charge +1, in a trap that the film has anyway or that the defect made."]}, {"charges": "0/−1", "above_valence_edge_in_hse06_ev": 4.41, "below_conduction_edge_in_hse06_ev": 0.65, "above_valence_edge_in_r2scan_ev": 3.63}, {"charges": "−1/−2", "above_valence_edge_in_hse06_ev": 4.54, "below_conduction_edge_in_hse06_ev": 0.53, "above_valence_edge_in_r2scan_ev": 3.78}], "vertical_levels": [{"from_charge": "−1", "to_charge": "0", "above_valence_edge_in_hse06_ev": 3.12, "below_conduction_edge_in_hse06_ev": 1.94}, {"from_charge": "−2", "to_charge": "−1", "above_valence_edge_in_hse06_ev": 3.31, "below_conduction_edge_in_hse06_ev": 1.75}], "u_by_charge_in_hse06_ev": {"−1": 0.13}, "states_in_hse06": [{"charge": "+1", "unpaired_electrons": 1, "carriers": "some trapped elsewhere in the film", "lowest_of_the_charges_tried_at_fermi_levels": "below 1.08 eV", "formation_energy_in_r2scan_ev": 4.23, "correction_included_in_hse06_ev": 0.22, "bonds_of_the_added_In": "O at 1.95, O at 2.09, O at 2.09, O at 2.09, O at 2.26 Å", "atoms_with_most_spin": [{"atom": "O74", "spin": 0.51, "from_the_added_atom_angstrom": 6.1, "bonds": "Zr at 2.10, Zr at 2.16, Zr at 2.30 Å"}, {"atom": "O21", "spin": 0.48, "from_the_added_atom_angstrom": 5.6, "bonds": "Al at 1.83, Zr at 2.09, Zr at 2.28 Å"}], "other_minima": [{"uncorrected_energy_over_this_in_hse06_ev": 0.69, "unpaired_electrons": 1, "carriers": "on or beside the defect"}], "unpaired_electrons_tried_in_either_method": [1], "starts": {"HSE06": 3, "r²SCAN": 9}, "largest_force_ev_per_angstrom": 0.007, "relaxed_positions_of_atoms_that_moved_over_0.15_angstrom": {"O25": [10.72, 10.44, 4.16], "O27": [8.07, 8.98, 8.48], "O30": [9.8, 9.66, 10.27], "O42": [9.92, 9.16, 6.36], "O45": [3.14, 2.32, 2.53], "O49": [5.68, 9.14, 7.21], "O73": [9.6, 9.41, 2.13], "O74": [1.86, 3.13, 4.89], "Zr91": [10.52, 3.47, 5.25], "Zr97": [7.6, 9.97, 6.89], "In110": [-0.43, 9.5, 8.52]}}, {"charge": "0", "unpaired_electrons": 0, "lowest_of_the_charges_tried_at_fermi_levels": "above 1.08 eV and below 4.41 eV", "formation_energy_in_r2scan_ev": 4.58, "bonds_of_the_added_In": "O at 1.95, O at 2.08, O at 2.08, O at 2.09, O at 2.26 Å", "unpaired_electrons_tried_in_either_method": [0], "starts": {"HSE06": 1, "r²SCAN": 8}, "largest_force_ev_per_angstrom": 0.037, "relaxed_positions_of_atoms_that_moved_over_0.15_angstrom": {"O25": [10.66, 10.4, 4.15], "O27": [8.04, 8.98, 8.49], "O30": [9.78, 9.67, 10.24], "O42": [9.85, 9.16, 6.35], "O49": [5.67, 9.14, 7.2], "O73": [9.59, 9.41, 2.1], "O87": [5.9, 11.35, 8.49], "Zr97": [7.59, 9.97, 6.87], "Zr98": [5.09, 8.0, 8.82], "In110": [-0.45, 9.45, 8.5]}}, {"charge": "−1", "unpaired_electrons": 1, "carriers": "on or beside the defect", "lowest_of_the_charges_tried_at_fermi_levels": "above 4.41 eV and below 4.54 eV", "formation_energy_in_r2scan_ev": 8.21, "correction_included_in_hse06_ev": -0.03, "bonds_of_the_added_In": "O at 1.98, O at 2.09, O at 2.12, O at 2.19, O at 2.40, Zr at 2.93 Å", "atoms_with_most_spin": [{"atom": "Zr102", "spin": 0.47, "from_the_added_atom_angstrom": 2.9, "bonds": "O at 2.11, O at 2.17, O at 2.22, O at 2.24, O at 2.31, O at 2.31, O at 2.67, In at 2.93 Å"}, {"atom": "In110", "spin": 0.19}], "unpaired_electrons_tried_in_either_method": [1], "starts": {"HSE06": 1, "r²SCAN": 11}, "largest_force_ev_per_angstrom": 0.016, "relaxed_positions_of_atoms_that_moved_over_0.15_angstrom": {"Al18": [8.05, 9.09, 10.3], "O25": [10.63, 10.35, 4.18], "O27": [7.92, 8.92, 8.52], "O30": [9.7, 9.84, 10.17], "O33": [7.6, 10.85, 10.91], "O42": [9.82, 9.12, 6.39], "O49": [5.71, 9.15, 7.16], "O64": [1.4, 8.12, 8.57], "O87": [5.85, 11.36, 8.53], "Zr97": [7.65, 9.94, 6.89], "In110": [-0.4, 9.18, 8.57]}}, {"charge": "−2", "unpaired_electrons": 0, "carriers": "on or beside the defect", "lowest_of_the_charges_tried_at_fermi_levels": "above 4.54 eV", "formation_energy_in_r2scan_ev": 11.99, "correction_included_in_hse06_ev": 0.14, "bonds_of_the_added_In": "O at 2.03, O at 2.20, O at 2.24, O at 2.30, Zr at 2.76 Å", "other_minima": [{"uncorrected_energy_over_this_in_hse06_ev": 0.23, "unpaired_electrons": 2, "carriers": "some trapped elsewhere in the film"}], "unpaired_electrons_tried_in_either_method": [0, 2], "starts": {"HSE06": 3, "r²SCAN": 20}, "largest_force_ev_per_angstrom": 0.039, "relaxed_positions_of_atoms_that_moved_over_0.15_angstrom": {"Al14": [2.57, 8.63, 9.94], "Al18": [7.97, 9.08, 10.32], "O30": [9.4, 10.07, 9.99], "O32": [3.8, 7.03, 9.71], "O33": [7.49, 10.88, 11.09], "O42": [9.79, 9.15, 6.46], "O43": [9.26, 5.09, 5.68], "O58": [2.94, 5.17, 1.29], "O64": [1.65, 7.91, 8.54], "O75": [3.67, 9.26, 8.31], "O77": [9.63, 6.54, 7.67], "Zr92": [9.69, 0.59, 11.06], "In110": [-0.19, 9.17, 8.75]}}]}